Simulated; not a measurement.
{"formula": "ZrNb2Al5", "space_group": "I4/mmm", "property": "Bader charges", "method": {"name": "r²SCAN, with Bader's analysis of the density", "program": "our DFT code", "known_error": "In our tests on over 100 crystals, our DFT code's and VASP's mean charges of an element differed by 0.01 e in the median, and by about 0.3 e at most, in perchlorates, where our DFT code's match a calculation with all the electrons."}, "notes": ["Sites are numbered by element in the order of the structure's list, and are given only where an element's atoms differ by 0.05 e or more.", "A Bader charge is not an oxidation state: in a salt it's usually smaller, and in an alloy it also counts how the atoms share the space.", "Our own script averages the atoms' charges, and gives any maximum of the density on a bond between two like atoms of a non-metal or metalloid to those atoms.", "Electrons between the atoms, as in an electride, count as an atom's unless the density has a maximum there."], "values": {"mean_charges_e": {"Zr": 0.81, "Nb": 0.04, "Al": -0.18}, "charges_of_unlike_sites_e": {"Al1": -0.28, "Al2": -0.15}, "mean_basin_volumes_Å3": {"Zr": 16.7, "Nb": 18.3, "Al": 16.5}}, "structure": {"cell": {"a": 4.025, "c": 16.727}, "sites": [["Zr", "2a", 0, 0, 0], ["Nb", "4e", 0, 0, 0.2457], ["Al", "2b", 0, 0, 0.5], ["Al", "8g", 0, 0.5, 0.1274]], "relaxed_in": "r²SCAN", "starting_structure": "a calculated one from the Alexandria database"}, "ground_state": {"method": "r²SCAN", "program": "our DFT code", "energy_above_hull_meV_per_atom": 43, "magnetic_order": "none"}, "run_times": {"this_property": ["Our DFT code, r²SCAN single point with Bader charges (8 atoms, 675 k-points): 52 s on 4 vCPUs (Intel Xeon)."]}}